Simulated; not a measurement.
{"formula": "Rh3PdGa4", "space_group": "Pmmm", "property": "Bader charges", "method": {"name": "r²SCAN, with Bader's analysis of the density", "program": "our DFT code", "known_error": "In our tests on over 100 crystals, our DFT code's and VASP's mean charges of an element differed by 0.01 e in the median, and by about 0.3 e at most, in perchlorates, where our DFT code's match a calculation with all the electrons."}, "notes": ["A Bader charge is not an oxidation state: in a salt it's usually smaller, and in an alloy it also counts how the atoms share the space.", "Our own script averages the atoms' charges, and gives any maximum of the density on a bond between two like atoms of a non-metal or metalloid to those atoms.", "Electrons between the atoms, as in an electride, count as an atom's unless the density has a maximum there."], "structure": {"cell": {"a": 2.955, "b": 4.317, "c": 8.652}, "sites": [["Rh", "1a", 0, 0, 0], ["Rh", "2r", 0, 0.5, 0.2494], ["Pd", "1c", 0, 0, 0.5], ["Ga", "1f", 0.5, 0.5, 0], ["Ga", "1h", 0.5, 0.5, 0.5], ["Ga", "2s", 0.5, 0, 0.245]], "relaxed_in": "r²SCAN", "starting_structure": "a calculated one from the Alexandria database"}, "values": {"mean_charges_e": {"Rh": -0.66, "Pd": -0.55, "Ga": 0.63}, "mean_basin_volumes_Å3": {"Rh": 16.5, "Pd": 16.2, "Ga": 11.2}}, "ground_state": {"method": "r²SCAN", "program": "our DFT code", "energy_above_hull_meV_per_atom": 51, "magnetic_order": "none"}, "run_times": {"this_property": ["Our DFT code, r²SCAN single point with Bader charges (8 atoms, 768 k-points): 31 s on 4 vCPUs (AMD EPYC)."]}}